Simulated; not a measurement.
{"property": "formation energy and charge levels of a defect in a 2D semiconductor or insulator", "host": "monolayer GeS (puckered)", "formula": "GeS", "defect": "an adatom of Ni", "symbol": "Ni_ad", "series": ["Adatoms on monolayer GeS, with what is put in changing", "Monolayers with Ni as an adatom, with the host changing"], "method": "Plane-wave PAW DFT in our DFT code, on a free-standing monolayer that repeats only in its plane, with no symmetry and no vibrations. r²SCAN+rVV10 made 130 rough relaxations in a cell of 48 sites at one k-point, from different sites, remade bonds, random moves and net spins, and from the lowest neutral shapes among 120 relaxations in the learned potential PET-MAD and in another. r²SCAN+rVV10 relaxed the lowest few at each charge in the main cell of 100 sites at Γ, and HSE06, which has no dispersion here, relaxed the lowest few of those, and each charge's shape at the next. r²SCAN+rVV10 also tried HSE06's lowest. rev-vdW-DF2 relaxed only r²SCAN+rVV10's lowest, or failing that HSE06's. Each of these three functionals has its own lattice, which is held. Forces were brought under 0.025 eV/Å. The charges from −2 to +2 were tried. The screened hybrid is a single point on HSE06's structure. It is r²SCAN with a share of exact exchange that follows the sheet's calculated screening, from 12% at short range to 100% at long range. Spin–orbit coupling is only in the values that name it, which are single points with any moment along the normal. Each listed charge's lowest state in the main cell was tested by our DFT code's search for lower electronic states. A charged cell is corrected to a lone defect by our own form of the dielectric-slab correction (after Komsa and others, Phys. Rev. X 4, 031044), with r²SCAN+rVV10's static polarisabilities and the far atoms' potentials.", "lab_check_and_known_error": "This kind missed its lab check for levels, sites and ionisation energies, and passed it for the type of doping. The levels were measured by tunnelling in Mo and W dichalcogenides on substrates, while these sheets are free, and are themselves uncertain by 0.1 to 0.35 eV. With spin–orbit shifts added, HSE06's one-electron levels missed 21 measured depths by 0.30 eV on average (14% of the gap, against a mark of 10%), mostly by being shallower, and ordered 87% of clearly different pairs rightly. Its charge transition levels missed 12 by 0.29 eV (15%), the screened hybrid's by 0.27 (14%), and both ordered only 55% rightly. HSE06 had the measured type of doping in 24 of 26 cases, and the site, shape or spin in 10 of 14, some of them measured on thicker crystals, and two hosts' ionisation energies missed by 3% on average. Before doubtful measurements were set aside those were 25 of 29, 10 of 15 and, for three hosts, 6%. No formation energy was checked against a measurement. In r²SCAN+rVV10, and mostly in Mo and W dichalcogenides, a cell about twice as large moved formation energies and levels by 0.02 eV on average (under 1% of the mean energy or gap), though a shallow carrier's can move by 0.2. In that functional VASP repeated 49 formation energies to 0.02 eV on average (0.7% of their mean size), and 99 levels to under 0.01 eV (0.3% of the gap). In 59 cases from across this kind, a search with three times the starts found an HSE06 state that was over 0.1 eV lower (4% of a typical gap) at 10 of 195 charges, by up to 0.85 eV, though at none in a Mo or W dichalcogenide.", "definitions": "A defect counts as named while its guests stay near their sites and no other atom leaves its own by most of a bond. Other defects of the same atoms, such as swaps, weren't searched in full. Charge transition levels are thermodynamic, between the lowest shapes and spins found at each charge, and include the weakly screened energy of charging a sheet in vacuum. Of the band gaps, only the screened hybrid's and G₀W₀'s have that energy too, so a level just beyond another method's edge (a negative depth) can be inside a free sheet's gap. The screened hybrid's depths can be a few tenths of an eV too large, as its gap is mostly wider than G₀W₀'s and lacks spin–orbit coupling. A substrate or a dielectric would narrow the gap, and make donors and acceptors shallower. A carrier spreads over the cell if its mean weight on the outer half of the atoms is over 60% of that on all. A charge that is only such a carrier isn't counted, and a method that doesn't hold a charge has no value for its levels. A defect that is positive at mid-gap acts as a donor, and one that is negative as an acceptor, while a neutral one may still be a deep trap. There two charges are given where a level lies within 0.1 eV, and a neutral defect's spread carrier counts as given up. The screening length is 2π times the in-plane polarisability. One-electron levels are Kohn–Sham eigenvalues above that method's valence band, aligned by the far atoms with no charge correction. They're among the ten bands on either side of the last filled one, less those that spread over the cell. Without spin or spin–orbit coupling each holds two electrons. HSE06's solid reservoirs have r²SCAN+rVV10's cells, which are scaled to its own minimum unless they hold layers, chains or molecules. In a limit that is rich in one of the host's elements, the monolayer sets the other's, and no further compound is considered. A method in which the monolayer is unstable against its elements has no such limits. Heights count from the bent sheet, and nearest atoms are in Å from the defect's middle, with z along the normal. Moments are Hirshfeld's. A small v is a vacancy.", "notes": ["The functionals differ over magnetic metals, and HSE06 suits them least, so formation energies from metallic Ni are less sure, though the levels don't rest on that. In HSE06, r²SCAN+rVV10 and rev-vdW-DF2 that metal has 0.9, 0.7 and 0.6 μB, and a cohesion of 3.4, 4.8 and 4.9 eV an atom.", "In HSE06 and r²SCAN+rVV10 neutral Ni_ad is metastable, since the same atoms are lower as another defect, which is described at the end. No barrier between them was calculated, and no other neutral value is of that form.", "Ni_ad(0) is counted, in r²SCAN+rVV10 and the runs that start from it, with another shape. There: One S lies 0.96 Å outwards and 0.58 Å sideways from a site of S, with 1 Ni at 2.13 Å and 2 Ge at 2.38 and 2.40 Å. From it, that site's other neighbours are 1 Ge at 3.34 Å. One Ni lies 0.05 Å beyond the sheet's outer plane of atoms, in a hollow, with 2 S at 2.13 and 2.73 Å and 3 Ge at 2.24, 2.35 and 2.48 Å. Of the host's atoms, these have drawn apart: Ge–S from 2.41 to 3.06 Å. The sheet bends by 0.5 Å across the cell.", "Ni_ad(-2) fits the model of its charge poorly, so its correction is less sure.", "In HSE06 the level to the charge +2 lies well inside the valence band, and isn't listed."], "host_values": {"lattice_constants_Å": {"HSE06": [3.543, 4.653], "r²SCAN+rVV10": [3.533, 4.606], "rev-vdW-DF2": [3.67, 4.376]}, "bonds_in_HSE06_Å": {"Ge–S": [2.4, 2.41]}, "band_gap_eV": {"HSE06": 2.46, "screened hybrid": 3.46, "r²SCAN+rVV10": 1.98, "rev-vdW-DF2": 1.65, "r²SCAN+rVV10 with spin–orbit coupling": 1.96, "G₀W₀ from r²SCAN, on HSE06's structure": 3.44}, "valence_band_from_the_vacuum_eV": {"HSE06": -5.59, "screened hybrid": -6.14, "r²SCAN+rVV10": -5.34, "rev-vdW-DF2": -5.16, "r²SCAN+rVV10 with spin–orbit coupling": -5.34}, "static_screening_length_in_r²SCAN+rVV10_Å": 34.8, "carriers_trapped_by_the_perfect_sheet": {"about": "In the same cells and methods, the sheet with no defect was searched for a pair of holes or of electrons that traps itself, from joined atoms and broken bonds, and in HSE06 for a single carrier, from a few distortions. A positive depth means that they are lower trapped than in the band, and a negative one that the state is metastable. No barrier to trapping was calculated, and none of this was checked against a measurement.", "states": [{"carriers": "an electron", "structure_in_HSE06": "No bond is made or broken. The sheet bends by 0.1 Å across the cell. The largest moment is 0.28 μB, on Ge.", "transition": "(0/-1)", "below_the_conduction_band_eV": {"HSE06": -0.33, "screened hybrid": 0.19}}, {"carriers": "two electrons", "structure_in_HSE06": "One S lies 0.87 Å outwards and 0.64 Å sideways from a site of S, with 2 Ge at 2.31 Å. From it, that site's other neighbours are 1 Ge at 3.06 Å. Of the host's atoms, these have drawn apart: Ge–S from 2.41 to 3.12 Å and Ge–S from 2.41 to 3.13 Å. The sheet bends by 0.4 Å across the cell.", "transition": "(0/-2)", "below_the_conduction_band_eV": {"HSE06": -0.29, "screened hybrid": 0.2, "r²SCAN+rVV10": -0.5}}, {"carriers": "a hole", "structure_in_HSE06": "No bond is made or broken. The sheet bends by 0.2 Å across the cell. The largest moment is 0.40 μB, on Ge.", "transition": "(+1/0)", "above_the_valence_band_eV": {"HSE06": -0.45, "screened hybrid": 0.01}}, {"carriers": "two holes", "structure_in_HSE06": "One S lies 0.40 Å outwards and 1.13 Å sideways from a site of S, with 3 Ge at 2.27, 2.50 and 2.58 Å. From it, that site's other neighbours are 1 Ge at 4.03 Å. The sheet bends by 0.5 Å across the cell.", "transition": "(+2/0)", "above_the_valence_band_eV": {"HSE06": -0.61, "screened hybrid": -0.24, "r²SCAN+rVV10": -0.97}}]}, "formation_energy_eV_per_formula_unit": {"HSE06": -0.44, "r²SCAN+rVV10": -0.32, "rev-vdW-DF2": -0.46}}, "formation_energy_when_neutral_eV": {"caution": "Some of these results are doubtful; see the notes after them.", "from fcc Ni": {"HSE06": 1.08, "r²SCAN+rVV10": 1.38, "rev-vdW-DF2": 1.31}, "notes_on_the_results": {"caution": ["At the charge 0, r²SCAN+rVV10 has another shape or spin than HSE06, and rev-vdW-DF2 starts from that. At the charge 0 the same atoms were 0.2 eV lower as another defect, in HSE06, which isn't counted."]}}, "energy_released_as_the_free_neutral_atom_joins_the_sheet_eV": {"HSE06": 2.29, "r²SCAN+rVV10": 3.46, "rev-vdW-DF2": 3.56}, "charge_with_the_Fermi_level_at_mid_gap": {"HSE06": "0", "screened hybrid": "0", "r²SCAN+rVV10": "0", "rev-vdW-DF2": "0"}, "charges_stable_within_the_gap": {"HSE06": [1, 0, -1], "screened hybrid": [1, 0, -1, -2]}, "charge_transition_levels": [{"transition": "(+1/0)", "caution": "Some of these results are doubtful; see the notes after them.", "from_the_vacuum_eV": {"HSE06": -4.54, "screened hybrid": -4.85, "r²SCAN+rVV10": -5.17, "rev-vdW-DF2": -5.3, "r²SCAN+rVV10 with spin–orbit coupling": -5.18}, "above_the_valence_band_eV": {"HSE06": 1.06, "screened hybrid": 1.29, "r²SCAN+rVV10": 0.16, "rev-vdW-DF2": -0.14, "r²SCAN+rVV10 with spin–orbit coupling": 0.16}, "below_the_conduction_band_eV": {"HSE06": 1.4, "screened hybrid": 2.17, "r²SCAN+rVV10": 1.82, "rev-vdW-DF2": 1.8, "r²SCAN+rVV10 with spin–orbit coupling": 1.8}, "notes_on_the_results": {"caution": ["At the charge 0, r²SCAN+rVV10 has another shape or spin than HSE06, and rev-vdW-DF2 starts from that. At the charge 0 the same atoms were 0.2 eV lower as another defect, in HSE06, which isn't counted."]}}, {"transition": "(0/-1)", "caution": "Some of these results are doubtful; see the notes after them.", "from_the_vacuum_eV": {"HSE06": -3.98, "screened hybrid": -3.95, "r²SCAN+rVV10": -3.84, "rev-vdW-DF2": -3.83, "r²SCAN+rVV10 with spin–orbit coupling": -3.85}, "above_the_valence_band_eV": {"HSE06": 1.61, "screened hybrid": 2.19, "r²SCAN+rVV10": 1.49, "rev-vdW-DF2": 1.32, "r²SCAN+rVV10 with spin–orbit coupling": 1.49}, "below_the_conduction_band_eV": {"HSE06": 0.85, "screened hybrid": 1.27, "r²SCAN+rVV10": 0.49, "rev-vdW-DF2": 0.33, "r²SCAN+rVV10 with spin–orbit coupling": 0.47}, "notes_on_the_results": {"caution": ["At the charge 0, r²SCAN+rVV10 has another shape or spin than HSE06, and rev-vdW-DF2 starts from that. At the charge 0 the same atoms were 0.2 eV lower as another defect, in HSE06, which isn't counted."]}}, {"transition": "(-1/-2)", "from_the_vacuum_eV": {"HSE06": -3.02, "screened hybrid": -3.25, "r²SCAN+rVV10": -3.36, "rev-vdW-DF2": -3.53, "r²SCAN+rVV10 with spin–orbit coupling": -3.36}, "above_the_valence_band_eV": {"HSE06": 2.57, "screened hybrid": 2.9, "r²SCAN+rVV10": 1.98, "rev-vdW-DF2": 1.62, "r²SCAN+rVV10 with spin–orbit coupling": 1.97}, "below_the_conduction_band_eV": {"HSE06": -0.11, "screened hybrid": 0.56, "r²SCAN+rVV10": 0.0, "rev-vdW-DF2": 0.03, "r²SCAN+rVV10 with spin–orbit coupling": -0.02}, "notes_on_the_results": {"caution": ["In HSE06 the perfect sheet's own level for trapped electrons is deeper than this one or within 0.2 eV of it, so in this step the defect holds them little better, if at all."]}}], "agreement_of_the_methods": "HSE06, r²SCAN+rVV10 and rev-vdW-DF2 agree on the sign of the formation energy from the elements, and span 0.30 eV, or 22% of the largest. HSE06, screened hybrid, r²SCAN+rVV10 and rev-vdW-DF2 agree on its charge at mid-gap. From the vacuum, the 4 functionals' (+1/0) levels span 0.76 eV, or 31% of HSE06's gap. From the vacuum, the 4 functionals' (0/-1) levels span 0.15 eV, or 6% of HSE06's gap. From the vacuum, the 4 functionals' (-1/-2) levels span 0.51 eV, or 21% of HSE06's gap.", "states": [{"charge": 1, "method": "HSE06", "net_spin_μB": 1, "structure": "One Ni lies 0.95 Å beyond the sheet's outer plane of atoms, in a hollow, with 1 S at 2.24 Å and 2 Ge at 2.40 Å.", "largest_moments_μB": ["Ni 0.95"], "Bader_charges_e": ["Ni +0.37"], "one_electron_levels_in_the_gap_eV": {"HSE06": ["2.22: up, empty, 50% on Ge, 34% on S, 16% on Ni", "2.27: down, empty, 53% on Ge, 35% on S, 12% on Ni"], "r²SCAN+rVV10 with spin–orbit coupling": ["0.85: empty", "1.64: empty", "1.74: empty"]}, "charge_correction_eV": 0.7, "nearest_atoms": ["Ni 0.00 0.00 2.15", "S 0.00 1.85 0.89", "Ge -1.64 -1.39 1.08", "Ge 1.64 -1.39 1.08", "S 0.00 -3.04 0.74", "Ge 0.00 1.04 -1.43"], "next_states_found": [{"higher_by_eV": {"HSE06": 0.02}, "net_spin_μB": 1, "structure": "One Ni lies 0.77 Å beyond the sheet's outer plane of atoms, in a hollow, with 2 S at 2.29 and 2.32 Å and 1 Ge at 2.32 Å."}]}, {"charge": 0, "method": "HSE06", "net_spin_μB": 0, "structure": "One Ni lies 0.23 Å beyond the sheet's outer plane of atoms, in a hollow, with 2 S at 2.09 and 2.14 Å and 2 Ge at 2.29 and 2.40 Å. Of the host's atoms, these have drawn apart: Ge–S from 2.41 to 3.27 Å. The sheet bends by 0.2 Å across the cell.", "Bader_charges_e": ["Ni +0.12"], "one_electron_levels_in_the_gap_eV": {"HSE06": ["0.28: filled, 41% on Ge, 36% on S, 24% on Ni", "2.30: empty, 60% on Ge, 35% on S, 5% on Ni"], "r²SCAN+rVV10 with spin–orbit coupling": ["1.49 (×2): empty"]}, "nearest_atoms": ["Ni 0.00 0.00 1.55", "S 2.06 0.14 1.25", "S -2.03 0.42 1.00", "Ge -0.41 2.26 1.50", "Ge -0.07 -2.35 1.04", "Ge 1.84 -0.11 -1.13", "S -0.04 -1.74 -1.23", "Ge -1.87 -0.13 -1.37", "S -0.09 2.84 -0.79"], "next_states_found": [{"higher_by_eV": {"HSE06": 0.03}, "net_spin_μB": 0, "structure": "One S lies 1.03 Å outwards and 0.63 Å sideways from a site of S, with 1 Ni at 2.15 Å and 2 Ge at 2.38 and 2.40 Å. From it, that site's other neighbours are 1 Ge at 3.37 Å. One Ni lies 0.19 Å beyond the sheet's outer plane of atoms, in a hollow, with 1 S at 2.15 Å and 3 Ge at 2.29, 2.39 and 2.73 Å. The sheet bends by 0.4 Å across the cell. Its moments are opposed (a broken-symmetry state), so this isn't a true gap between multiplets."}, {"higher_by_eV": {"HSE06": 0.18}, "net_spin_μB": 2, "structure": "One S lies 1.25 Å outwards and 0.75 Å sideways from a site of S, with 1 Ni at 2.22 Å and 2 Ge at 2.39 Å. From it, that site's other neighbours are 1 Ge at 3.74 Å. One Ni lies 0.52 Å outwards and 1.26 Å sideways from a site of S, with 1 S at 2.22 Å and 3 Ge at 2.46 (×2) and 2.49 Å. The sheet bends by 0.5 Å across the cell."}]}, {"charge": -1, "method": "HSE06", "net_spin_μB": 1, "structure": "One S lies 1.19 Å outwards and 0.85 Å sideways from a site of S, with 1 Ni at 2.21 Å and 2 Ge at 2.37 and 2.39 Å. From it, that site's other neighbours are 1 Ge at 3.69 Å. One Ni lies 0.48 Å outwards and 1.23 Å sideways from a site of S, with 1 S at 2.21 Å and 3 Ge at 2.43 Å. Of the host's atoms, these have drawn apart: Ge–S from 2.41 to 3.26 Å. The sheet bends by 0.4 Å across the cell.", "largest_moments_μB": ["Ni 0.84", "Ge 0.06", "S 0.06"], "Bader_charges_e": ["S -0.93", "Ni +0.11"], "one_electron_levels_in_the_gap_eV": {"HSE06": ["0.67: up, filled, 55% on Ge, 34% on S, 12% on Ni", "0.39: down, filled, 51% on Ge, 32% on S, 18% on Ni"], "r²SCAN+rVV10 with spin–orbit coupling": ["0.07: filled", "0.15: filled", "0.36: filled", "0.73: filled", "1.47: empty"]}, "charge_correction_eV": 0.66, "nearest_atoms": ["S 0.14 0.94 2.43", "Ni -0.31 -1.04 1.56", "Ge 0.09 -0.81 -0.82", "Ge -1.90 1.95 1.75", "Ge 2.21 1.96 1.79", "Ge -1.58 -3.00 0.92", "Ge 1.53 -2.57 1.15", "S -3.30 -0.03 1.11", "S 1.90 2.45 -0.54", "S -1.57 2.48 -0.57", "S 3.62 0.03 1.22", "S -1.71 -2.37 -1.33", "S 0.14 -4.56 0.82", "S 1.96 -2.26 -1.14"], "next_states_found": [{"higher_by_eV": {"HSE06": 0.09}, "net_spin_μB": 1, "structure": "One S lies 1.27 Å outwards and 0.90 Å sideways from a site of S, with 1 Ni at 2.18 Å and 2 Ge at 2.39 Å. From it, that site's other neighbours are 1 Ge at 3.86 Å. One Ni lies 0.51 Å outwards and 1.07 Å sideways from a site of S, with 1 S at 2.18 Å and 3 Ge at 2.45 (×2) and 2.47 Å. The sheet bends by 0.5 Å across the cell."}, {"higher_by_eV": {"HSE06": 0.41}, "net_spin_μB": 1, "structure": "One Ni lies 0.27 Å beyond the sheet's outer plane of atoms, in a hollow, with 2 S at 2.16 Å and 2 Ge at 2.35 and 2.51 Å. Of the host's atoms, these have drawn together: Ge–Ge from 3.54 to 2.57 Å. Of the host's atoms, these have drawn apart: Ge–S from 2.41 to 3.19 Å and Ge–S from 2.41 to 3.58 Å. The sheet bends by 0.4 Å across the cell."}]}, {"charge": -2, "method": "HSE06", "net_spin_μB": 0, "structure": "One S lies 1.26 Å outwards and 0.91 Å sideways from a site of S, with 1 Ni at 2.15 Å and 2 Ge at 2.38 Å. From it, that site's other neighbours are 1 Ge at 3.76 Å. One Ni lies 0.35 Å outwards and 0.97 Å sideways from a site of S, with 1 S at 2.15 Å and 3 Ge at 2.29 and 2.31 (×2) Å. Of the host's atoms, these have drawn apart: Ge–S from 2.41 to 3.21 Å (×2). The sheet bends by 0.5 Å across the cell.", "Bader_charges_e": ["S -0.92", "Ni -0.26"], "one_electron_levels_in_the_gap_eV": {"HSE06": ["0.29 (×2): filled, 39% on Ni, 32% on S, 30% on Ge", "0.58: filled, 45% on Ge, 32% on S, 22% on Ni"], "r²SCAN+rVV10 with spin–orbit coupling": ["0.09 (×2): filled", "0.35 (×2): filled", "0.45 (×2): filled", "0.60 (×2): filled"]}, "charge_correction_eV": 2.57, "nearest_atoms": ["S 0.00 0.94 2.61", "Ni 0.00 -0.94 1.56", "Ge 0.00 -0.81 -0.73", "Ge 1.48 -2.68 1.23", "Ge -1.48 -2.68 1.23", "Ge 2.08 1.85 1.90", "Ge -2.08 1.85 1.90", "S -1.74 2.39 -0.43", "S 1.74 2.39 -0.43", "S -3.52 -0.06 1.25", "S 3.51 -0.06 1.25", "S 1.83 -2.35 -1.11", "S -1.83 -2.35 -1.11", "S 0.00 -4.58 1.00"]}], "lowest_neutral_shapes_of_the_search": [{"method": "r²SCAN+rVV10, roughly, in the small cell", "above_the_lowest_eV": 0.0, "net_spin_μB": 0, "structure": "One S lies 0.95 Å outwards and 0.65 Å sideways from a site of S, with 1 Ni at 2.14 Å and 2 Ge at 2.37 and 2.40 Å. From it, that site's other neighbours are 1 Ge at 3.35 Å. One Ni lies 0.03 Å beyond the sheet's outer plane of atoms, in a hollow, with 2 S at 2.14 and 2.67 Å and 3 Ge at 2.25, 2.36 and 2.48 Å. Of the host's atoms, these have drawn apart: Ge–S from 2.41 to 3.16 Å. The sheet bends by 0.3 Å across the cell."}, {"method": "r²SCAN+rVV10, roughly, in the small cell", "above_the_lowest_eV": 0.01, "net_spin_μB": 0, "structure": "One S lies 0.97 Å outwards and 0.62 Å sideways from a site of S, with 1 Ni at 2.11 Å and 2 Ge at 2.40 Å. From it, that site's other neighbours are 1 Ge at 3.31 Å. One Ni lies 0.09 Å beyond the sheet's outer plane of atoms, in a hollow, with 1 S at 2.11 Å and 3 Ge at 2.25, 2.35 and 2.49 Å. Of the host's atoms, these have drawn apart: Ge–S from 2.41 to 2.88 Å. The sheet bends by 0.3 Å across the cell."}, {"method": "r²SCAN+rVV10, roughly, in the small cell", "above_the_lowest_eV": 0.04, "net_spin_μB": 0, "structure": "One Ni lies 0.24 Å beyond the sheet's outer plane of atoms, in a hollow, with 2 S at 2.08 and 2.12 Å and 2 Ge at 2.32 and 2.35 Å. Of the host's atoms, these have drawn apart: Ge–S from 2.41 to 3.14 Å."}, {"method": "r²SCAN+rVV10, roughly, in the small cell", "above_the_lowest_eV": 0.21, "net_spin_μB": 0, "structure": "One Ni lies 0.85 Å beyond the sheet's outer plane of atoms, in a hollow, with 1 S at 2.08 Å and 2 Ge at 2.26 Å."}], "the_same_neutral_atoms_as_another_defect": {"lower_by_eV": {"HSE06": 0.21, "r²SCAN+rVV10": 0.34}, "method": "HSE06", "net_spin_μB": 0, "structure": "One Ni lies 0.45 Å from the sheet's middle plane, in a hollow, with 3 S at 2.12, 2.22 and 2.60 Å and 2 Ge at 2.31 and 2.36 Å. Of the host's atoms, these have drawn apart: Ge–S from 2.40 to 3.38 Å. The sheet bends by 0.2 Å across the cell."}, "run_times": ["r²SCAN+rVV10 single point in our DFT code (48 atoms): 17 s on 4 vCPUs (AMD EPYC).", "r²SCAN+rVV10 rough relaxations of the search, up to eight in turn, in our DFT code, 27 runs (49 atoms): 100 to 3,921 s each on 4 vCPUs (AMD EPYC 9755).", "relaxations with a learned potential, and not DFT (49 atoms): 11 s on one shared H100.", "relaxations with the learned potential PET-MAD, and not DFT (49 atoms): 153 s on 16 vCPUs (AMD EPYC).", "r²SCAN+rVV10 single point in our DFT code, 7 runs (100 to 101 atoms): 32 to 182 s each on 16 vCPUs (AMD EPYC, AMD EPYC 9755, Intel Xeon).", "r²SCAN+rVV10 relaxation in our DFT code, 16 runs (101 atoms): 105 to 332 s each on 16 vCPUs (AMD EPYC 9755, Intel Xeon 6975P-C).", "HSE06 single point in our DFT code (100 atoms): 12 s on one H200.", "HSE06 relaxation in our DFT code, 22 runs (101 atoms): 16 to 40 s each on one H100.", "r²SCAN+rVV10 search for a lower electronic state in our DFT code, 8 runs (101 atoms): 342 to 477 s each on 16 vCPUs (AMD EPYC 9755, Intel Xeon 6975P-C).", "HSE06 search for a lower electronic state in our DFT code, 10 runs (101 atoms): 42 to 85 s each on one H100.", "screened hybrid single point in our DFT code (100 atoms): 23 s on one H200.", "screened hybrid single point with a search for a lower electronic state in our DFT code, 5 runs (101 atoms): 43 to 117 s each on one H100.", "rev-vdW-DF2 single point in our DFT code (100 atoms): 49 s on 16 vCPUs (Intel Xeon).", "rev-vdW-DF2 relaxation with a search for a lower electronic state in our DFT code, 5 runs (101 atoms): 130 to 281 s each on 16 vCPUs (AMD EPYC 9755, Intel Xeon 6975P-C).", "r²SCAN+rVV10 spin–orbit single point in our DFT code (100 atoms): 9 s on one H200.", "r²SCAN+rVV10 spin–orbit single point with a search for a lower electronic state in our DFT code, 5 runs (101 atoms): 20 to 40 s each on one H100."]}